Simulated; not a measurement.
{"formula": "Tl2Ca3Br8", "space_group": "C2/m", "property": "electric field gradients and quadrupole couplings", "method": {"name": "r²SCAN+rVV10", "program": "dft", "known_error": "In our tests on 74 crystals, 83 quadrupole couplings of various elements lay typically 10% from the measured ones, and within 25% four times in five, though small ones can be far off."}, "notes": ["The gradients are for atoms at rest. Vzz is the tensor's principal value of largest size. A coupling is the size of eQVzz/h, for the isotope's tabulated quadrupole moment Q (Stone, IAEA, INDC(NDS)-0833, 2021). A site's number counts its element's sites in the structure's order.", "Spin–orbit coupling is left out, which can move the gradients at and beside Tl. In our tests it moved some heavy elements' by next to nothing, and Bi's in Bi₂Se₃ by over half.", "We haven't compared a gradient at Tl with measurement, so the known error doesn't cover it.", "The remaining notes are on the crystal's structure and ground state.", "Without spin–orbit coupling, the gap in r²SCAN+rVV10 of a halide of Tl or Pb is typically about 10% too narrow.", "With spin–orbit coupling a gap in r²SCAN+rVV10 is usually too narrow, so it needn't be nearer the real one than the gap without."], "caution": "Some of these results are doubtful; see the notes after them.", "structure": {"cell": {"a": 15.843, "b": 8.475, "c": 7.357, "beta": 108.24}, "sites": [["Tl", "4i", 0.2665, 0, 0.8362], ["Ca", "2a", 0, 0, 0], ["Ca", "4h", 0, 0.2586, 0.5], ["Br", "4i", 0.1042, 0, 0.4037], ["Br", "4i", 0.3836, 0, 0.5469], ["Br", "8j", 0.1063, 0.2356, 0.897]], "relaxed_in": "r²SCAN+rVV10", "starting_structure": "a calculated one from the Alexandria database"}, "values": {"sites": {"Tl": {"Vzz_1e21_V_per_m2": -5.4, "asymmetry": 0.04}, "Ca1": {"Vzz_1e21_V_per_m2": 1.16, "asymmetry": 0.42, "isotope": "43Ca", "quadrupole_coupling_size_MHz": 1.14, "highest_NQR_line_MHz": 0.24}, "Ca2": {"Vzz_1e21_V_per_m2": 0.48, "asymmetry": 0.07, "isotope": "43Ca", "quadrupole_coupling_size_MHz": 0.477, "highest_NQR_line_MHz": 0.102}, "Br1": {"Vzz_1e21_V_per_m2": -2.72, "asymmetry": 0.72, "Vzz_axis": "at 85° to its shortest bond (to Ca)", "isotope": "79Br", "quadrupole_coupling_size_MHz": 20.3, "highest_NQR_line_MHz": 11.0}, "Br2": {"Vzz_1e21_V_per_m2": -8.16, "asymmetry": 0.36, "Vzz_axis": "at 82° to its shortest bond (to Ca)", "isotope": "79Br", "quadrupole_coupling_size_MHz": 60.9, "highest_NQR_line_MHz": 31.1}, "Br3": {"Vzz_1e21_V_per_m2": -4.7, "asymmetry": 0.88, "Vzz_axis": "at 89° to its shortest bond (to Ca)", "isotope": "79Br", "quadrupole_coupling_size_MHz": 35.1, "highest_NQR_line_MHz": 19.7}}}, "ground_state": {"method": "r²SCAN+rVV10", "program": "dft", "energy_above_hull_meV_per_atom": 40, "magnetic_order": "none"}, "notes_on_the_results": {"notes": ["By Löwdin's projections, Br1's p orbital along the axis of Vzz holds 1.85 electrons, and the two across it 1.82 each on average; Br2's p orbital along the axis of Vzz holds 1.89 electrons, and the two across it 1.80 each on average; Br3's p orbital along the axis of Vzz holds 1.84 electrons, and the two across it 1.81 each on average. These counts move charge from anions to cations, so they compare only between sites with like neighbours, and to about 0.03 electron. In our tests an imbalance of under 0.2 electron followed the gradient poorly.", "Where the asymmetry is near 1, Vzz's sign and axis say little."]}, "run_times": {"this_property": ["r²SCAN+rVV10 single point with electric field gradients (13 atoms, 100 k-points): 11 s on 16 vCPUs (Intel Xeon).", "r²SCAN+rVV10 single point (13 atoms, 100 k-points): 24 s on 16 vCPUs (Intel Xeon).", "Together these used 9.3 vCPU-minutes."]}}